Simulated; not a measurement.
{"material": "amorphous Hf₇₃Al₁₉Ti₈ oxide", "family": "amorphous high-κ oxides", "design": {"base": "Hf", "second": "Ti", "second_percent": 8, "third": "Al", "third_percent": 19, "fourth": null, "fourth_percent": 0, "nitrogen": 0}, "nominal_atomic_percent": {"Al": 6.54, "Hf": 25.13, "O": 65.58, "Ti": 2.75}, "method": "One cell of this glass, which learned potentials quenched from the melt and DFT then relaxed. One cell's values scatter about the glass's. Springs kept the hot anions from pairing. So fast a quench leaves more disorder than a real glass has, and the composition may really crystallise or unmix. VASP then calculated the cells in r²SCAN+rVV10 at one k-point, without spin. A cell counts as relaxed if no force is over 0.15 eV/Å. A learned potential proposes how the ions follow a strain or a field, and directions in which it slides are pinned. That can leave one cell's modulus a fifth too high. The moduli are Voigt's averages, an upper bound. Neighbours are counted within 1.32 times the cation's usual distance to its three nearest anions, and their means are over the cations. The mean bond length averages each kind of bond's median. The formation energy is from the elements' crystals and molecules, whose runs had their own cutoff and k-meshes, with no correction. The electrons' responses are plain r²SCAN's. The spectrum is of independent electrons on a finer mesh, with the empty bands raised by HSE06's shift. Tauc's line is fitted where α is 30,000 to 200,000 per cm, and no gap is given where it ends well below the cells' lowest transitions. The index is at 633 nm, from ε∞ in a finite field, with that spectrum's dispersion.", "check_against_measurements": {"summary": "Against measurements on dense films and bulk glasses of oxides and oxynitrides, this method's mean error, and its root-mean-square error in a change, were: density 1% low and 5% (45 cases); Young's modulus 18% low and 21% (29 cases); index 1% high and 3% (34 cases); dielectric constant κ 3% low and 37% (76 cases); Tauc gap 13% low and 23% (31 cases, and 1 with no value). Over amorphous materials of all sorts, they were 1% high and 2% for 50 bond lengths, and 1% high and 13% for 53 coordination numbers. No formation energy or thermal conductivity was compared.", "properties": {"density": {"bar": "met", "least_change_taken_as_resolved": "12%"}, "Young's modulus": {"bar": "missed, with an error in a change of 21% (23% among films), against a bar of 11% and 64% for predicting no change", "least_change_taken_as_resolved": "26%"}, "refractive index": {"bar": "missed, with an error in a change of 4.1% among films, against a bar of 3.5% and 19% for predicting no change", "least_change_taken_as_resolved": "7%"}, "dielectric constant κ": {"bar": "missed, with an error in a change of 37% (45% among films), against a bar of 15% and 90% for predicting no change", "least_change_taken_as_resolved": "57%"}, "Tauc gap": {"bar": "missed, with an error in a change of 23%, against a bar of 9% and 39% for predicting no change", "least_change_taken_as_resolved": "26%"}, "mean bond length": {"bar": "missed, with an error in a change of 2.7% among films, against a bar of 2% and 22% for predicting no change", "least_change_taken_as_resolved": "4%"}, "mean coordination number": {"bar": "missed, with an error in a change of 13% (15% among films), against a bar of 10% and 69% for predicting no change", "least_change_taken_as_resolved": "17%"}}}, "atoms_in_the_cell": {"Al": 8, "Hf": 25, "O": 66, "Ti": 2}, "density_g_per_cm3": 8.12, "mean_coordination": 6.029, "mean_bond_length_angstrom": 2.056, "formation_energy_ev_per_atom": -3.603, "static_dielectric_constant": 17.625, "refractive_index": 2.046, "tauc_gap_ev": 4.341, "electronic_dielectric_constant": 4.07, "hse06_gap_between_levels_at_gamma_ev": 4.4, "failures": ["It gave no elastic constants. They came out unstable, which this method's noise can cause."], "structure_from_the_learned_potential": {"cubic_cell_side_angstrom": 10.62, "positions_angstrom": {"Al": [[7.68, 0.986, 7.431], [3.35, 0.503, 1.648], [5.725, 4.537, 0.034], [4.147, 1.781, 6.526], [2.804, 2.743, 3.907], [2.926, 10.606, 8.839], [0.899, 3.906, 8.253], [8.309, 3.878, 0.801]], "Hf": [[9.257, 4.299, 6.137], [4.067, 7.741, 10.238], [5.182, 9.318, 7.088], [1.877, 5.776, 5.11], [8.05, 1.659, 4.528], [3.106, 3.399, 10.183], [0.584, 6.934, 8.192], [6.879, 7.477, 4.859], [4.457, 5.624, 2.511], [0.527, 0.187, 3.535], [2.247, 8.328, 2.772], [0.627, 9.392, 0.338], [7.367, 6.629, 8.354], [8.238, 0.861, 1.371], [10.248, 1.479, 9.29], [9.874, 7.221, 3.369], [5.456, 1.163, 9.666], [5.663, 4.544, 5.388], [5.735, 2.716, 2.533], [10.475, 3.674, 3.104], [3.785, 5.903, 7.852], [5.205, 10.098, 3.861], [9.175, 9.201, 6.664], [1.739, 9.037, 6.006], [0.644, 5.853, 0.469]], "O": [[8.551, 2.746, 2.41], [4.435, 3.897, 1.222], [3.142, 6.684, 3.518], [2.242, 7.098, 6.781], [6.596, 0.857, 3.218], [9.003, 2.387, 10.608], [4.787, 7.697, 8.247], [7.317, 4.633, 9.885], [0.15, 5.206, 9.224], [0.414, 8.856, 7.494], [2.184, 4.73, 0.723], [3.726, 5.291, 5.875], [7.892, 2.613, 6.523], [9.148, 0.17, 8.058], [5.391, 3.034, 6.768], [0.168, 8.978, 2.527], [4.558, 5.683, 9.893], [8.399, 7.194, 2.064], [5.754, 6.071, 3.902], [7.04, 8.188, 6.875], [1.761, 4.25, 3.815], [3.624, 1.472, 0.212], [2.357, 9.83, 4.219], [5.122, 7.189, 1.35], [5.061, 8.493, 5.24], [0.042, 7.656, 10.145], [9.849, 4.682, 1.337], [4.238, 9.814, 9.789], [7.574, 5.526, 5.482], [8.853, 8.086, 4.905], [2.434, 6.905, 9.232], [6.289, 10.606, 8.124], [4.374, 3.894, 3.744], [0.064, 10.165, 5.428], [5.838, 5.404, 7.483], [9.742, 0.04, 0.275], [1.167, 2.05, 3.121], [8.288, 4.789, 7.811], [2.824, 2.244, 5.552], [0.539, 5.129, 6.702], [6.69, 3.161, 4.276], [0.866, 6.658, 2.28], [7.233, 9.77, 0.907], [1.252, 2.668, 9.663], [2.668, 4.257, 8.322], [2.409, 8.193, 0.761], [6.706, 4.404, 1.607], [5.169, 3.243, 9.466], [9.182, 7.308, 7.756], [7.221, 2.012, 8.855], [6.992, 7.474, 10.098], [4.953, 0.388, 5.721], [1.287, 10.577, 9.441], [3.114, 9.724, 7.292], [1.028, 7.597, 4.642], [6.589, 8.709, 3.272], [10.03, 5.334, 4.275], [6.362, 1.682, 0.807], [7.868, 0.091, 5.836], [3.958, 1.543, 2.962], [10.269, 2.814, 7.687], [1.709, 10.563, 1.709], [3.803, 1.398, 8.254], [4.071, 9.603, 2.281], [9.199, 0.451, 3.185], [9.737, 2.803, 4.774]], "Ti": [[6.981, 8.061, 1.294], [6.809, 3.627, 8.112]]}}, "structure_relaxed_by_dft": {"cubic_cell_side_angstrom": 10.603, "positions_angstrom": {"Al": [[7.676, 0.981, 7.42], [3.332, 0.509, 1.646], [5.716, 4.52, 0.039], [4.139, 1.786, 6.527], [2.808, 2.741, 3.903], [2.921, 10.598, 8.839], [0.903, 3.891, 8.242], [8.282, 3.882, 0.83]], "Hf": [[9.251, 4.288, 6.139], [4.052, 7.724, 10.22], [5.175, 9.308, 7.08], [1.884, 5.779, 5.086], [8.029, 1.657, 4.526], [3.114, 3.388, 10.159], [0.575, 6.913, 8.173], [6.858, 7.48, 4.833], [4.461, 5.598, 2.487], [0.535, 0.182, 3.524], [2.257, 8.301, 2.765], [0.613, 9.374, 0.337], [7.333, 6.634, 8.316], [8.226, 0.867, 1.369], [10.231, 1.473, 9.286], [9.866, 7.206, 3.368], [5.469, 1.136, 9.666], [5.659, 4.545, 5.381], [5.747, 2.716, 2.534], [10.47, 3.678, 3.105], [3.777, 5.894, 7.831], [5.171, 10.097, 3.851], [9.165, 9.186, 6.647], [1.742, 9.023, 5.999], [0.657, 5.85, 0.469]], "O": [[8.469, 2.755, 2.411], [4.433, 3.856, 1.213], [3.144, 6.663, 3.513], [2.25, 7.086, 6.761], [6.585, 0.85, 3.208], [9.012, 2.39, 0.021], [4.808, 7.669, 8.237], [7.318, 4.587, 9.898], [0.16, 5.185, 9.22], [0.411, 8.832, 7.477], [2.2, 4.721, 0.735], [3.726, 5.287, 5.86], [7.881, 2.6, 6.517], [9.152, 0.176, 8.032], [5.386, 3.026, 6.759], [0.181, 8.957, 2.518], [4.54, 5.657, 9.886], [8.387, 7.224, 2.056], [5.731, 6.068, 3.902], [7.026, 8.179, 6.855], [1.764, 4.241, 3.811], [3.62, 1.448, 0.199], [2.377, 9.817, 4.21], [5.098, 7.187, 1.349], [5.043, 8.49, 5.231], [0.051, 7.634, 10.119], [9.83, 4.684, 1.356], [4.238, 9.784, 9.764], [7.568, 5.535, 5.471], [8.835, 8.082, 4.882], [2.433, 6.893, 9.209], [6.3, 10.579, 8.117], [4.368, 3.891, 3.739], [0.069, 10.145, 5.415], [5.827, 5.384, 7.471], [9.697, 0.016, 0.26], [1.176, 2.053, 3.107], [8.252, 4.786, 7.798], [2.813, 2.236, 5.55], [0.539, 5.12, 6.7], [6.674, 3.153, 4.29], [0.874, 6.631, 2.293], [7.168, 9.783, 0.859], [1.256, 2.657, 9.647], [2.669, 4.249, 8.302], [2.39, 8.177, 0.754], [6.663, 4.456, 1.64], [5.172, 3.225, 9.45], [9.161, 7.291, 7.736], [7.23, 1.997, 8.852], [6.98, 7.444, 10.091], [4.946, 0.395, 5.723], [1.28, 10.558, 9.43], [3.109, 9.698, 7.302], [1.028, 7.596, 4.631], [6.551, 8.707, 3.248], [10.032, 5.329, 4.283], [6.367, 1.715, 0.803], [7.848, 0.083, 5.826], [3.953, 1.541, 2.961], [10.243, 2.814, 7.674], [1.69, 10.562, 1.697], [3.812, 1.395, 8.249], [4.059, 9.595, 2.257], [9.198, 0.473, 3.165], [9.713, 2.804, 4.755]], "Ti": [[6.955, 8.07, 1.283], [6.798, 3.609, 8.113]]}}, "run_times": ["melt and quench on the learned potential PET-MAD-S 1.6 (with VASP's single points, to correct its pressure), 6 runs (99 to 101 atoms): 5,629 to 9,289 s each on 4 vCPUs (AMD EPYC).", "r²SCAN+rVV10 relaxation in VASP, 6 runs (99 to 101 atoms): 364 to 1,047 s each on 16 vCPUs (AMD EPYC, Intel Xeon).", "r²SCAN response to a field in VASP, 4 runs (99 to 101 atoms): 681 to 1,608 s each on 16 vCPUs (AMD EPYC, Intel Xeon).", "r²SCAN+rVV10 force constants in VASP, 4 runs (99 to 101 atoms): 651 to 1,127 s each on 16 vCPUs (AMD EPYC, Intel Xeon).", "r²SCAN+rVV10 elastic constants in VASP, 5 runs (99 atoms): 533 to 1,978 s each on 16 vCPUs (AMD EPYC, Intel Xeon).", "HSE06 levels in VASP, 4 runs (99 to 101 atoms): 143 to 334 s each on 16 vCPUs (AMD EPYC, Intel Xeon).", "r²SCAN optical spectrum in VASP, 4 runs (99 to 101 atoms): 470 to 665 s each on 16 vCPUs (AMD EPYC, Intel Xeon).", "r²SCAN+rVV10 elastic constants in VASP, with no result: 1,363 s on 16 vCPUs (Intel Xeon)."]}